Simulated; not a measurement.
{"formula": "LiCuUS3", "space_group": "Cmcm", "property": "refractive index and optical absorption", "method": {"name": "r²SCAN by independent particles, moved to HSE06's gap, without excitons, local fields, phonons or spin–orbit coupling", "program": "dft", "known_error": "In our test on PbTe, whose gap spin–orbit coupling nearly closes, this method falsely made it a solar cell of 28% efficiency."}, "notes": ["Spin–orbit coupling, which is left out, splits a partly filled f shell, and may change the gap and this spectrum markedly.", "The onsets share the error of HSE06's gap. We have no test on such magnets, and in our tests on four magnetic dioxides of actinides HSE06 missed the measured gap by 0.3 eV on average.", "Coordinates of k are in the reciprocal axes of the conventional cell.", "The remaining notes are on the crystal's structure and ground state.", "A partly filled 5f shell has several states in r²SCAN, and a calculation can end in one that is up to 0.1 eV per atom above the lowest, with another gap and another ranking of the magnetic orders.", "The ground state's moments on uranium are the spins alone, without the orbital moments that spin–orbit coupling brings. The real moments on uranium, and their order, may be quite different, or they may vanish.", "r²SCAN puts the filled 5f levels of uranium too high and the empty ones too low, so the real gap may be much wider than r²SCAN's.", "With spin–orbit coupling a gap in r²SCAN is usually too narrow, so it needn't be nearer the real one than the gap without.", "r²SCAN can choose the wrong magnetic order, or give one to a crystal that really has none."], "caution": "Some of these results are doubtful; see the notes after them.", "values": {"refractive_index_at_long_wavelengths": 2.48, "electronic_permittivity": 6.17, "refractive_index_at_589_nm": 2.7, "refractive_index_at_589_nm_by_polarisation": {"along a": 2.84, "along b": 2.39, "along c": 2.83}, "birefringence_at_long_wavelengths": 0.304, "birefringence_at_589_nm": 0.443, "abbe_number": null, "onset_of_direct_absorption_at_1_per_μm_eV": 2.49, "onset_above_band_gap_eV": 0.36, "onset_of_direct_absorption_at_10_per_μm_eV": 2.62, "direct_absorption_at_589_nm_per_μm": 0, "efficiency_of_an_ideal_solar_cell_0.5_μm_thick_by_direct_absorption_percent": 11.4}, "structure": {"cell": {"a": 3.861, "b": 12.163, "c": 10.405}, "sites": [["Li", "4c", 0, 0.2436, 0.25], ["Cu", "4c", 0, 0.524, 0.25], ["U", "4a", 0, 0, 0], ["S", "4c", 0, 0.915, 0.25], ["S", "8f", 0, 0.3596, 0.5793]], "relaxed_in": "r²SCAN", "starting_structure": "a calculated one from the Open Quantum Materials Database"}, "ground_state": {"method": "r²SCAN", "program": "dft", "energy_above_hull_meV_per_atom": 31, "magnetic_order": "ferromagnetic", "kind_of_order_is_decided_in_this_method": false}, "notes_on_the_results": {"notes": ["Spin–orbit coupling takes much of r²SCAN's gap, so this spectrum, which lacks it, may be far from the real one.", "Every transition is moved up by 1.82 eV, which makes the least direct gap 2.34 eV, as in HSE06. The band gap in HSE06 is 2.13 eV, and without phonons nothing is absorbed between the two.", "The transition across r²SCAN's least direct gap, at a point near k = (0.31, 1, 0), is forbidden or nearly so: its Kane energy 2|p|²/m is under 0.01 eV. The first transition at that point whose mean Kane energy is 1 eV or more lies 2.61 eV higher.", "Some polarisation reaches 1 per μm at 2.48 eV, and at 2.62 eV all of them do, a spread of 0.13 eV. By axis, it is first reached at 2.50 eV along a, 2.62 eV along b and 2.48 eV along c.", "Up to 9 eV, the mean ε₂, smoothed by 0.1 eV, has peaks of 2.6 at 2.9 eV, 5.7 at 4.9 eV and 7.2 at 6.4 eV.", "The mean index rises by 0.4438 from 656 to 486 nm, for an Abbe number of 3.8, which doesn't count, since the crystal absorbs at or near those wavelengths.", "Sunlight (AM1.5G) offers 11.8 mA/cm² above the band gap of 2.13 eV, of which a film 500 nm thick on a mirror, with no reflection at its front, absorbs 6.8 by direct transitions. With only the radiative loss of a perfect absorber with that gap, a film's efficiency would be 11.4%. That is as uncertain as the absorption near the edge.", "The shift exceeds the gap that it corrects, so the strength of the absorption near the edge is uncertain. Where that absorption is strong, the index is uncertain too, even at long wavelengths. In a magnet one shift for all transitions is crude, and those within an ion's own shell, which colour many such crystals, are missing. With uranium, spin–orbit coupling could lower the edge by anything from almost nothing to about 1.2 eV, and no value from this spectrum is corrected for that. If p, d or f levels of uranium form a band edge, spin–orbit coupling mixes them, which can brighten a weak or forbidden transition, though not one that parity forbids, and can shrink the spread between polarisations. r²SCAN misplaces the f levels of uranium, so the transitions from or to them are unreliable.", "The remaining notes are on the crystal's structure and ground state.", "The magnetic order is undecided, since the lowest states are too close to rank with confidence.", "The gap depends on the order: in r²SCAN and on the same k-points, another state, with opposed spins and no net moment, has a gap that is 0.05 eV wider."]}, "run_times": {"this_property": ["HSE06 single point with band energies, 2 runs (12 atoms, 48 k-points, bands at 6 k-points, spin-polarised): 9.4 to 19 min each on 16 vCPUs (Intel Xeon).", "PBEsol+U single point, 3 runs (12 atoms, 12 k-points, spin-polarised): 19 s to 2.2 min each on 4 vCPUs (Intel Xeon), summing to 3.2 min.", "PBEsol+U search for the lowest filling of the orbitals (12 atoms, 12 k-points, spin-polarised, light settings): 5.5 min on 4 vCPUs (Intel Xeon).", "r²SCAN single point with independent-particle optics, 2 runs (12 atoms, 180 k-points, spin-polarised): 83 s (1 k-point for the optics, 42 empty bands) and 9.5 min (72 empty bands, k·p interpolation between the k-points) on 16 vCPUs (Intel Xeon).", "Together these used 11 vCPU-hours."]}}